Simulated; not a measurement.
{"formula": "ZnIn3AsSe4", "space_group": "P1", "property": "Seebeck coefficient against doping and temperature", "of": {"carriers": "holes"}, "method": {"name": "Boltzmann equation at a constant relaxation time, on HSE06's bands with spin–orbit coupling, as our own script fitted them to its levels and r²SCAN's", "program": "The DFT code and BoltzTraP2 26.3.1", "known_error": "In our only tests with gaps over 1 eV in r²SCAN, on three oxides and TiCoSb, whose gaps reach 2.2 eV, it fell short of all 14 measured coefficients, typically by a third."}, "notes": ["BoltzTraP2 interpolated the bands from 501 k-points that symmetry leaves distinct, and misses further points near the edges by about 1 meV.", "Each mass is that of one parabolic band with as many holes and the same conductivity or Seebeck coefficient.", "The values without an axis are for grains of all orientations side by side. In so low a symmetry the axes are the conductivity's principal ones, which are found anew at each doping and temperature.", "While one sign of carrier conducts, the coefficient depends on how the relaxation time changes with energy, and not on its length. The second set of values has scattering in proportion to the density of states, which in doped crystals missed measurements by more, nearly always falling short, and sometimes had the wrong sign.", "Doping only moves the Fermi level in the static crystal's bands, which is crude at 10²¹ per cm³. Phonon drag and polarons are left out, and whether the crystal can be so doped or so heated isn't calculated.", "The remaining notes are on the crystal's structure and ground state.", "The gap in r²SCAN+rVV10 is typically 20 to 30% too narrow, by our tests."], "caution": "Some of these results are doubtful; see the notes after them.", "structure": {"cell": {"a": 5.804, "b": 7.1, "c": 7.135, "alpha": 80.23, "beta": 66.01, "gamma": 66.07}, "sites": [["Zn", "1a", 0, 0, 0], ["In", "1a", 0.4169, 0.3847, 0.8057], ["In", "1a", 0.6292, 0.5931, 0.1942], ["In", "1a", 0.823, 0.7948, 0.5971], ["As", "1a", 0.4395, 0.711, 0.9032], ["Se", "1a", 0.0752, 0.2676, 0.1227], ["Se", "1a", 0.2693, 0.462, 0.488], ["Se", "1a", 0.6455, 0.9208, 0.2978], ["Se", "1a", 0.9034, 0.0997, 0.6841]], "relaxed_in": "r²SCAN+rVV10", "starting_structure": "a calculated one from the Materials Project"}, "values": {"net_doping_per_cm3": [1e+18, 1e+19, 1e+20, 1e+21], "seebeck_coefficient_microvolt_per_K": {"300 K": [472, 284, 132, 44], "600 K": [598, 401, 218, 85], "900 K": [666, 469, 277, 119]}, "seebeck_coefficient_with_scattering_by_density_of_states_microvolt_per_K": {"300 K": [371, 188, 72, 15], "600 K": [502, 307, 139, 33], "900 K": [574, 377, 192, 53]}, "seebeck_coefficient_by_axis_microvolt_per_K": {"best conducting": {"300 K": [448, 261, 120, 42], "600 K": [580, 385, 207, 81], "900 K": [653, 456, 267, 113]}, "second": {"300 K": [498, 307, 141, 46], "600 K": [612, 415, 228, 88], "900 K": [676, 478, 285, 122]}, "third": {"300 K": [507, 314, 143, 45], "600 K": [614, 417, 228, 89], "900 K": [677, 479, 286, 124]}}, "conductivity_over_relaxation_time_1e18_per_ohm_m_s": {"300 K": [0.044, 0.43, 3.8, 31], "600 K": [0.038, 0.37, 3.6, 30], "900 K": [0.034, 0.34, 3.3, 28]}, "conductivity_over_relaxation_time_by_axis_1e18_per_ohm_m_s": {"best conducting": {"300 K": [0.074, 0.69, 5.3, 38], "600 K": [0.053, 0.52, 4.8, 37], "900 K": [0.045, 0.44, 4.3, 34]}, "second": {"300 K": [0.032, 0.32, 3.2, 30], "600 K": [0.032, 0.32, 3.1, 29], "900 K": [0.03, 0.3, 3.0, 27]}, "third": {"300 K": [0.027, 0.27, 2.9, 26], "600 K": [0.028, 0.28, 2.8, 25], "900 K": [0.027, 0.27, 2.7, 24]}}, "undoped_seebeck_coefficient_microvolt_per_K": {"900 K": -595}, "undoped_seebeck_coefficient_with_scattering_by_density_of_states_microvolt_per_K": {"900 K": -870}, "undoped_seebeck_coefficient_by_axis_microvolt_per_K": {"best conducting": {"900 K": -532}, "second": {"900 K": -626}, "third": {"900 K": -638}}, "undoped_conductivity_over_relaxation_time_1e18_per_ohm_m_s": {"900 K": 0.00028}, "undoped_conductivity_over_relaxation_time_by_axis_1e18_per_ohm_m_s": {"best conducting": {"900 K": 0.00031}, "second": {"900 K": 0.00027}, "third": {"900 K": 0.00026}}, "undoped_carriers_of_each_sign_per_cm3": {"900 K": 1300000000000000.0}, "fermi_level_below_the_valence_band_top_eV": {"300 K": [-0.07, -0.01, 0.08, 0.29], "600 K": [-0.21, -0.09, 0.04, 0.27], "900 K": [-0.38, -0.2, -0.01, 0.25]}, "conductivity_mass_in_electron_masses": {"300 K": [0.64, 0.66, 0.74, 0.9], "600 K": [0.75, 0.75, 0.79, 0.93], "900 K": [0.83, 0.83, 0.85, 0.99]}, "seebeck_mass_in_electron_masses": {"300 K": [0.85, 0.89, 1.1, 1.5], "600 K": [1.1, 1.1, 1.2, 1.5], "900 K": [1.3, 1.3, 1.3, 1.5]}, "highest_power_factor_over_relaxation_time_1e10_W_per_m_K2_s": {"300 K": 6.9, "600 K": 23, "900 K": 41}, "doping_at_that_power_factor_per_cm3": {"300 K": 2e+20, "600 K": 6e+20, "900 K": 8e+20}, "seebeck_coefficient_at_that_power_factor_microvolt_per_K": {"300 K": 95, "600 K": 108, "900 K": 132}, "with_a_coefficient_of_at_least_100_microvolt_per_K": {"highest_power_factor_over_relaxation_time_1e10_W_per_m_K2_s": {"300 K": 6.9}, "doping_at_that_power_factor_per_cm3": {"300 K": 2e+20}, "seebeck_coefficient_at_that_power_factor_microvolt_per_K": {"300 K": 101}}, "gap_of_these_bands_eV": 1.56}, "ground_state": {"method": "r²SCAN+rVV10", "program": "dft", "energy_above_hull_meV_per_atom": 6, "magnetic_order": "none"}, "notes_on_the_results": {"notes": ["The bands are r²SCAN's, corrected by a fit to HSE06's own levels at 44 k-points. Near the edges the fit misses a point that is left out of it by about 2 meV, on average.", "The bands have a gap of 1.56 eV, against a gap of 1.19 eV in r²SCAN with spin–orbit coupling.", "Within 0.3 eV of their top, the valence bands have maxima at Γ (one valley) and at Γ (one valley, 0.05 eV lower).", "The undoped values hang on the gap, and the coefficient above all on the assumption that electrons and holes have the same relaxation time. At 900 K they hold only for a perfect crystal, since a real one's defects can outnumber so few carriers. At 900 K the coefficient can be tens of μV/K off, since the sums count no state over 18 kT from the Fermi level. At 300 and 600 K the gap is too wide for the sums to give them.", "The highest power factor is sought among the dopings of 10¹⁷ to 10²¹ per cm³ that give the coefficient the carriers' own sign, and leave the Fermi level within 0.5 eV of the gap. At 300 K its coefficient is under 100 μV/K in size, so the carriers' own conduction of heat would leave a poor thermoelectric."]}, "run_times": {"this_property": ["r²SCAN single point (9 atoms, 48 k-points): 21 s on 4 vCPUs (AMD EPYC).", "r²SCAN single point (9 atoms, 210 k-points): 20 s on 16 vCPUs (AMD EPYC).", "r²SCAN single point with band energies (9 atoms, 48 k-points, bands at 160 k-points): 19 s on 16 vCPUs (AMD EPYC).", "r²SCAN single point with band energies (9 atoms, 48 k-points, bands at 7 k-points): 21 s on 4 vCPUs (AMD EPYC).", "r²SCAN+SOC single point with band energies, 6 runs (9 atoms, 48 k-points): from 15 s (bands at 14 k-points) to 68 s (bands at 101 k-points) on 16 vCPUs, summing to 5.2 min.", "Gaussian-process model of a hybrid's correction to the bands, 3 runs: 3 s each on 4 vCPUs (AMD EPYC), summing to 9 s.", "HSE06+SOC single point with band energies, 3 runs (9 atoms, 3×3×3 k-mesh, light settings): from 2.6 min (bands at 12 k-points) to 4.3 min (bands at 9 k-points) on 16 vCPUs, summing to 11 min.", "BoltzTraP2, band interpolation and Boltzmann transport (9 atoms, 10 bands, 501 irreducible k-points): 8 s on 4 vCPUs (AMD EPYC).", "BoltzTraP2, band interpolation and search for valleys (9 atoms, 10 bands, 501 irreducible k-points): 6 s on 4 vCPUs (AMD EPYC).", "Together these used 4.6 vCPU-hours."]}}